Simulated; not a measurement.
{"formula": "CaLaAgGa", "space_group": "F-43m", "property": "optical response and colour of a metal", "method": {"name": "r²SCAN", "program": "dft", "known_error": "In our tests on 21 metals, its reflectance near 633 nm missed the measured one by 4 percentage points in the median, but by 19 to 28 in copper, TiN and AuAl₂, and in an earlier test by 38 in VN."}, "notes": ["The spectrum is that of independent particles, without local fields or spin–orbit coupling. The free electrons' damping isn't calculated, but taken as 0.1 eV. The transitions between bands are smeared by 0.1 eV, and their lifetimes, which would smooth peaks and dips, are left out.", "A reflectance is a flat surface's at normal incidence, and the colour is that of its mirror reflection in daylight. They and ε are means over polarisations. The film is free-standing and has that mean ε, and the sunlight is AM1.5G. The sphere is far smaller than the wavelength, and a value for a range is a mean over photon energy.", "r²SCAN puts the filled d bands of Ag too high, so any transitions from them begin too low, in a true metal by some tenths of an eV. r²SCAN misplaces the f levels of La, so the transitions from or to them are unreliable.", "The lowest plasmon is taken as the first energy at which ε₁ rises through zero with an ε₂ under 2, or under 5 if that zero is sharp. The strongest peak of energy loss can lie far higher. Over 8 eV ε₁ often grazes zero, so the plasmon can be many eV wide, and another zero could have counted. Its energy hasn't been tested against measurement."], "values": {"unscreened_plasma_energy_of_free_electrons_eV": 4.16, "lowest_plasmon_eV": 11.07, "interband_onset_eV": null, "reflectance_percent": {"450 nm": 59, "550 nm": 62, "633 nm": 55, "650 nm": 54}, "permittivity_at_633_nm": {"ε1": -0.03, "ε2": 22}, "interband_ε2": {"0.5 eV": 27, "0.75 eV": 27, "1 eV": 25, "1.25 eV": 19, "1.5 eV": 15, "2 eV": 22, "3 eV": 5.8, "5 eV": 5.0}, "plasmonic_quality_−ε1/ε2_at_633_nm": 0.0, "colour_CIELAB": {"L*": 82, "a*": -7, "b*": 1, "C*": 7}, "sunlight_absorbed_by_an_opaque_piece_percent": 43, "daylight_through_a_10_nm_film_percent": 22, "absorption_of_a_small_sphere_in_water_um2_per_um3": {"400 to 700 nm": 25, "700 to 1350 nm": 7.0}, "mean_interband_ε2_from_800_to_2500_nm": 22}, "structure": {"cell": {"a": 7.475}, "sites": [["Ca", "4a", 0, 0, 0], ["La", "4b", 0.5, 0.5, 0.5], ["Ag", "4c", 0.25, 0.25, 0.25], ["Ga", "4d", 0.75, 0.75, 0.75]], "relaxed_in": "r²SCAN", "starting_structure": "a calculated one from the Alexandria database"}, "ground_state": {"method": "r²SCAN", "program": "dft", "energy_above_hull_meV_per_atom": 35, "magnetic_order": "none"}, "notes_on_the_results": {"notes": ["The mean ε₁ first rises through zero at 1.43 eV, but with an ε₂ of 16 that is too damped to count as a plasmon. The lowest zero that is sharp, or has little loss, is the plasmon at 11.07 eV.", "Up to 8 eV, the mean ε₂ of the transitions between bands has local peaks of 27 at 0.8 eV, 22 at 2.0 eV and 9.0 at 4.2 eV. It is already over 1 at 0.3 eV, the lowest energy that is looked at, so no onset is given. A clear window, in which it stays under 1 just above the plasmon, is looked for only where the plasmon lies under 5 eV.", "Between 0.5 and 5 eV, a small sphere of it in water absorbs with its most prominent peak at 3.16 eV, where its cross-section for each volume is 65 μm² per μm³ and ε is −2.2 + 4.8i. The sphere's plasmon needs ε₁ near −3.5 and a small ε₂."]}, "run_times": {"this_property": ["r²SCAN single point with independent-particle optics (4 atoms, 8×8×8 k-mesh, 74 bands, k·p interpolation between the k-points): 27 s on 4 vCPUs (AMD EPYC)."]}}